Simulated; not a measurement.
{"formula": "CdGa4P4S", "space_group": "R3m", "property": "point defect", "of": {"defect": "Mg on Ga's site", "site": ["Ga", "3a", 0, 0, 0.5947]}, "method": {"name": "r²SCAN supercell at one k-point, searched from several starting structures in PBEsol, corrected for its size, and set against HSE06's band edges", "program": "VASP 6.6.1, with our DFT code for the band edges and the permittivity, and pydefect 0.10.1 for the correction", "known_error": "Twenty-four acceptors' levels were 0.26 eV from measured ones on average, and mostly too deep; formation energies were 0.5 eV off for Schottky and Frenkel pairs, nearly all in halides, and a like calculation of neutral oxygen vacancies was 0.8 eV off."}, "notes": ["Only the nearest neighbours are listed, so longer bonds may be left out.", "The remaining notes are on the crystal's structure and ground state.", "The gap in r²SCAN is typically 20 to 30% too narrow, by our tests."], "caution": "Some of these results are doubtful; see the notes after them.", "structure": {"cell": {"a": 3.885, "c": 48.454}, "sites": [["Cd", "3a", 0, 0, 0], ["Ga", "3a", 0, 0, 0.1969], ["Ga", "3a", 0, 0, 0.4007], ["Ga", "3a", 0, 0, 0.5947], ["Ga", "3a", 0, 0, 0.7988], ["P", "3a", 0, 0, 0.0516], ["P", "3a", 0, 0, 0.2459], ["P", "3a", 0, 0, 0.4497], ["P", "3a", 0, 0, 0.8478], ["S", "3a", 0, 0, 0.6421]], "relaxed_in": "r²SCAN", "starting_structure": "a calculated one, made by putting other elements into a structure from the Materials Project or the Crystallography Open Database and relaxing it with the learned potential PET-OMat"}, "values": {"host_band_gap_eV": 2.36, "stable_charges": [0, -1], "transition_levels": [{"charges": "0/-1", "above_valence_band_eV": 0.06, "below_conduction_band_eV": 2.3, "kind": "shallow acceptor"}], "formation_energy_with_fermi_level_at_valence_band_top_eV": {"0": 1.59, "-1": 1.65}, "formation_energy_with_fermi_level_in_mid_gap_eV": 0.47, "growth_for_these_energies": {"favours_the_defect": "most", "chemical_potentials_from_elements_at_0_K_eV": {"Mg": -1.81, "Ga": -0.78}, "in_equilibrium_with": ["the phases into which the crystal would decompose, in its place", "solid CdS from the Materials Project", "solid GaP from the Materials Project", "solid CdP₂ from the Materials Project", "solid Cd₃P₂ from the Materials Project", "solid MgS from the Materials Project"]}}, "ground_state": {"method": "r²SCAN", "program": "our DFT code", "energy_above_hull_meV_per_atom": 21, "magnetic_order": "none"}, "notes_on_the_results": {"notes": ["Charges from +1 to −1 were calculated, in a supercell of 70 atoms whose images lie 10.3 Å apart. There, at one mean-value k-point, away from Γ, VASP relaxed twelve defect structures with PBEsol, and then, with r²SCAN, the best at each charge that the defect held. A relaxation stops, often at its first step in the second functional, once it is predicted to gain under 4 meV more in the first or 8 meV in the second, and that gain is counted. One that runs out of steps may have up to 50 meV left. The size correction (after Kumagai and Oba) uses a static permittivity of 11.1 to 11.2 by axis. Of three sites it is on the one that is lowest at a charge of −1, by 0.38 and 0.67 eV in PBEsol. Its other charges were started only there, and on another site its levels may differ. Of the four sites that Ga has, only three were calculated.", "Aligned by the mean electrostatic potential, HSE06's valence-band top lies 0.25 eV below r²SCAN's, and its conduction-band bottom 0.20 eV above r²SCAN's, whose gap is 1.91 eV with the supercell's settings. Unless it is said below, a deep level stays put while those edges move, so its depth changes by that edge's shift.", "The level (0/−1) is shallow: no deeper state of its hole was found by a search that began in PBEsol, and a hydrogen-like model with a calculated band mass of 0.54 free-electron masses binds it by roughly 0.059 eV.", "At a charge of −1, it has 1 S at 2.35 Å and 3 P at 2.47 Å, where Ga had 1 S at 2.30 Å and 3 P at 2.36 Å.", "These energies put the crystal 21 meV per atom above its competing phases of other formulas, which is within the functional's error, so it is taken as level with them, which narrows the chemical potentials' range or fixes them.", "With the Fermi level at the valence-band top, the formation energy is 3.37 eV at a charge of +1. By these runs that charge is never stable, and in a larger cell the defect may not keep it.", "With the Fermi level less than 0.71 eV below the conduction-band bottom its energy is below zero, so it would form until it had pushed the Fermi level back."]}, "run_times": {"this_property": ["Our DFT code, r²SCAN single point (10 atoms, 49 k-points): 6 s on 4 vCPUs (Intel Xeon Platinum 8375C).", "Our DFT code, HSE06 single point with band energies (10 atoms, 49 k-points, bands at 1 k-point): 39 s on 16 vCPUs (AMD EPYC).", "Our DFT code, r²SCAN single point with band energies (10 atoms, 121 k-points, bands at 4 k-points): 23 s on 4 vCPUs (Intel Xeon Platinum 8259CL).", "Our DFT code, r²SCAN DFPT Γ-point phonons, permittivity and Born charges with their ground state (10 atoms, 100 k-points, 675-point k-mesh for the density and further k-points of its own for the field's response): 76 s on 16 vCPUs (Intel Xeon).", "pydefect, finite-size charge corrections, 12 runs: 2 to 3 s each on 4 vCPUs (AMD EPYC), summing to 35 s.", "Its runs, timed or not, include those on the perfect crystal, and any on an element, but not those behind its hull of competing phases."]}}